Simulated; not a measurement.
{"formula": "PdCuSn4", "space_group": "I4/mcm", "property": "optical response and colour of a metal", "method": {"name": "r²SCAN", "program": "dft", "known_error": "In our tests on 21 metals, its reflectance near 633 nm missed the measured one by 4 percentage points in the median, but by 19 to 28 in copper, TiN and AuAl₂, and in an earlier test by 38 in VN."}, "notes": ["The spectrum is that of independent particles, without local fields or spin–orbit coupling. The free electrons' damping isn't calculated, but taken as 0.1 eV. The transitions between bands are smeared by 0.1 eV, and their lifetimes, which would smooth peaks and dips, are left out.", "A reflectance is a flat surface's at normal incidence, and the colour is that of its mirror reflection in daylight. They and ε are means over polarisations. The film is free-standing and has that mean ε, and the sunlight is AM1.5G. The sphere is far smaller than the wavelength, and a value for a range is a mean over photon energy.", "The lowest plasmon is taken as the first energy at which ε₁ rises through zero with an ε₂ under 2, or under 5 if that zero is sharp. The strongest peak of energy loss can lie far higher. Over 8 eV ε₁ often grazes zero, so the plasmon can be many eV wide, and another zero could have counted. Its energy hasn't been tested against measurement.", "The remaining notes are on the crystal's structure and ground state.", "r²SCAN puts grey tin, the reference for Sn, about 0.1 eV per atom too far below white tin, the metal (against the real difference in Mehl et al., arXiv:2010.07168). So a metal's formation energy can be about 0.1 eV too high for each Sn atom, as our fit to measured intermetallics also finds, with a wide scatter. That changes its energy above the hull only where elemental Sn is a competing phase."], "values": {"unscreened_plasma_energy_of_free_electrons_eV": 5.44, "least_unscreened_plasma_energy_over_polarisations_eV": 4.86, "polarisation_of_plasmon_and_onset": "along c", "lowest_plasmon_eV": 13.57, "interband_onset_eV": null, "reflectance_percent": {"450 nm": 72, "550 nm": 72, "633 nm": 73, "650 nm": 73}, "permittivity_at_633_nm": {"ε1": -18, "ε2": 28}, "interband_ε2": {"0.5 eV": 133, "0.75 eV": 99, "1 eV": 66, "1.25 eV": 52, "1.5 eV": 43, "2 eV": 27, "3 eV": 13, "5 eV": 6.3}, "plasmonic_quality_−ε1/ε2_at_633_nm": 0.66, "colour_CIELAB": {"L*": 88, "a*": 0, "b*": 0, "C*": 1}, "sunlight_absorbed_by_an_opaque_piece_percent": 25, "daylight_through_a_10_nm_film_percent": 14, "width_of_hyperbolic_range_eV": 0.0, "absorption_of_a_small_sphere_in_water_um2_per_um3": {"400 to 700 nm": 9.7, "700 to 1350 nm": 2.5}, "mean_interband_ε2_from_800_to_2500_nm": 74}, "structure": {"cell": {"a": 6.61, "c": 11.683}, "sites": [["Pd", "4a", 0, 0, 0.25], ["Cu", "4c", 0, 0, 0], ["Sn", "16l", 0.1616, 0.6616, 0.1296]], "relaxed_in": "r²SCAN", "starting_structure": "a calculated one from the Alexandria database"}, "ground_state": {"method": "r²SCAN", "program": "dft", "energy_above_hull_meV_per_atom": 125, "magnetic_order": "none"}, "notes_on_the_results": {"notes": ["The free electrons' plasma energy is 5.44 eV (4.9 across c and 6.4 along c). The plasmon is given for light polarised along c, where the crystal conducts best. With the transitions between bands, the lowest plasmon lies at 13.57 eV, where that polarisation's ε₁ rises through zero and ε₂, with the free electrons' part, is 0.43.", "For light polarised along c, the ε₂ of the transitions between bands is already over 1 at 0.3 eV, the lowest energy that is looked at, so no onset is given. A clear window, in which it stays under 1 just above the plasmon, is looked for only where the plasmon lies under 5 eV.", "At 633 nm, by axis, ε is −12 + 31i across c and −32 + 22i along c. Depending on the polarisation, it reflects 68% across c and 83% along c, a contrast of 15 points.", "The absorption of a small sphere of it in water has no strong, clear peak between 0.5 and 5 eV, but rises to 73 μm² per μm³ by 5 eV. The sphere's plasmon needs ε₁ near −3.5 and a small ε₂."]}, "run_times": {"this_property": ["r²SCAN single point with independent-particle optics (12 atoms, 245 k-points, 180 bands, k·p interpolation between the k-points): 2.9 min on 4 vCPUs (Intel Xeon)."]}}